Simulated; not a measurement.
{"formula": "Sc2S3", "space_group": "Fddd", "property": "point defect", "of": {"defect": "interstitial Sc"}, "method": {"name": "r²SCAN supercell at one k-point, searched from several starting structures in PBEsol, corrected for its size, and set against HSE06's band edges", "program": "VASP 6.6.1, with our DFT code for the band edges and the permittivity, and pydefect 0.10.1 for the correction", "known_error": "This sort of defect wasn't checked systematically, but donors' levels deeper than 0.1 eV were 0.4 eV from measured ones on average, and anion vacancies' 0.6 eV; formation energies were 0.5 eV off for Schottky and Frenkel pairs, nearly all in halides, and a like calculation of neutral oxygen vacancies was 0.8 eV off."}, "notes": ["Charges from +3 to +1 were calculated, in a supercell of 60 atoms whose images lie 10.4 Å apart. There, at one mean-value k-point, away from Γ, VASP relaxed nine defect structures with PBEsol, and then, with r²SCAN, the best at each charge that the defect held. A relaxation stops, often at its first step in the second functional, once it is predicted to gain under 4 meV more in the first or 8 meV in the second, and that gain is counted. One that runs out of steps may have up to 50 meV left. The size correction (after Kumagai and Oba) uses a static permittivity of 19 to 20 by axis.", "Where Sc has a partly filled d or f shell, its levels are less sure, since r²SCAN misplaces such a shell.", "Each charge's spin was chosen in PBEsol, at a k-point that splits degenerate levels, so a higher one may be the true one. Only its likeliest places were calculated, so a lower one may have been missed. Only the nearest neighbours are listed, so longer bonds may be left out.", "The remaining notes are on the crystal's structure and ground state.", "The gap in r²SCAN is typically 20 to 30% too narrow, by our tests."], "caution": "Some of these results are doubtful; see the notes after them.", "structure": {"origin_choice": 2, "cell": {"a": 7.414, "b": 10.418, "c": 22.121}, "sites": [["Sc", "16g", 0.125, 0.125, 0.0414], ["Sc", "16g", 0.125, 0.125, 0.3775], ["S", "16e", 0.3654, 0.125, 0.125], ["S", "32h", 0.1166, 0.3702, 0.2056]], "relaxed_in": "r²SCAN", "starting_structure": "a calculated one from the Materials Project"}, "values": {"host_band_gap_eV": 1.99, "stable_charges": [3, 2, 1], "further_charges_may_be_stable": true, "transition_levels": [{"charges": "+3/+2", "above_valence_band_eV": 1.85, "below_conduction_band_eV": 0.15}, {"charges": "+2/+1", "above_valence_band_eV": null, "below_conduction_band_eV": null}], "formation_energy_with_fermi_level_at_valence_band_top_eV": {"+3": -4.99, "+2": -3.14, "+1": null}, "formation_energy_with_fermi_level_in_mid_gap_eV": -2.0, "growth_for_these_energies": {"favours_the_defect": "most", "chemical_potentials_from_elements_at_0_K_eV": {"Sc": -2.62}, "in_equilibrium_with": ["solid Sc₃S₄ (structure by analogy)"]}, "opposite_growth": {"chemical_potentials_from_elements_at_0_K_eV": {"Sc": -5.49}, "in_equilibrium_with": ["elemental S"], "adds_to_formation_energy_eV": 2.88}, "unpaired_electrons": {"+3": 0, "+2": 1}}, "ground_state": {"method": "r²SCAN", "program": "our DFT code", "energy_above_hull_meV_per_atom": 0, "magnetic_order": "none"}, "notes_on_the_results": {"notes": ["Aligned by the mean electrostatic potential, HSE06's valence-band top lies 0.31 eV below r²SCAN's, and its conduction-band bottom 0.29 eV above r²SCAN's, whose gap is 1.39 eV with the supercell's settings. Unless it is said below, a deep level stays put while those edges move, so its depth changes by that edge's shift.", "The level (+2/+1) isn't given: a further electron may well be held like the one before it, but this method can't show how deeply. It isn't known whether the defect can turn negative. At a charge of +2 the electron has a wide orbital made of the band's own states, so that electron's energy is counted from the conduction-band bottom, and moves with it from r²SCAN to HSE06.", "At a charge of +3, it has 6 S at 2.58 to 2.60 Å. At a charge of +2, with one unpaired electron and 44% of the atoms' spin on five Sc, it has 6 S at 2.58 to 2.62 Å.", "From its element at 0 K, whatever else that would form, it costs 2.62 eV less.", "These further numbers aren't settled. By r²SCAN's own states, at +3, +2 and +1, (+2/+1) lies 0.00 eV inside the conduction band. A carrier in a wide orbital is counted from its band edge there, and moves with it from r²SCAN to HSE06. The energy of so spread an electron depends on the cell. At its one k-point, the perfect crystal's lowest empty level lies 0.29 eV above the conduction-band bottom.", "Whether a charge more negative than +1 is stable isn't known, since that turns on an energy that this method can't give.", "These numbers aren't settled, and are only for information. With the Fermi level at the valence-band top, the formation energy came out at −1.23 eV or less at a charge of +1 and 0.74 eV or less at 0. A bound isn't a run's energy, but that of the next charge with a weakly bound carrier added.", "With the Fermi level less than 1.66 eV above the valence-band top its energy is below zero, so it would form until it had pushed the Fermi level back."]}, "run_times": {"this_property": ["Our DFT code, r²SCAN single point (20 atoms, 24 k-points): 10 s on 4 vCPUs (AMD EPYC).", "Our DFT code, HSE06 single point (20 atoms, 48 k-points): 1.7 min on 32 vCPUs (AMD EPYC).", "Our DFT code, r²SCAN single point with band energies (20 atoms, 63 k-points, bands at 4 k-points): 13 s on 4 vCPUs (AMD EPYC).", "Our DFT code, r²SCAN DFPT Γ-point phonons, permittivity and Born charges with their ground state (20 atoms, 48 k-points, further k-points of its own for the field's response): 70 s on 16 vCPUs (AMD EPYC).", "pydefect, finite-size charge corrections, 12 runs: 2 to 3 s each on 4 vCPUs (AMD EPYC), summing to 25 s.", "Its runs, timed or not, include those on the perfect crystal, and any on an element, but not those behind its hull of competing phases."]}}